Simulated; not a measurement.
{"material": "amorphous Nb₀.₆Hf₀.₄O₁.₄N₀.₆ on GaN", "family": "amorphous insulators on GaN and silicon carbide", "design": {"channel": "GaN", "host": "Nb", "guest": "Hf", "share": 0.4, "nitrogen": 0.3}, "what": "one cell of amorphous Nb₀.₆Hf₀.₄O₁.₄N₀.₆", "formula": "Hf14Nb21N21O49", "method": "Quenched from the melt with the learned potential PET-MAD, which also gave the vibrations, and relaxed with its cell in r²SCAN (our DFT code). The gap with vibrations is from one snapshot, so its difference from the gap at rest is noisy. A gap is at Γ. It passes over one filled level for every 20 anions, and up to as many empty ones that are spread over fewer than ten atoms. Our DFT code is version 0.2.0, and VASP is version 6.6.1, in our patched build r10. PET-MAD gives forces in two ways, as the gradient of its energy and by a quicker direct prediction, which needn't agree with it. This cell was quenched with the gradient, and the glasses in the method's own check against measurements with the direct forces. The optical permittivity is from r²SCAN in VASP.", "check_against_measurements": {"summary": "Barriers for holes were compared with 18 photoemission values from three groups, mostly of simple oxides on GaN. A change of insulator within one group's values was 0.63 eV off, against 1.03 eV for predicting no change, but among the metal oxides alone it was hardly better than predicting no change. Barriers for electrons failed the same check (1.6 eV off, no better than no change), and oxynitrides, the interface's own dipole and the other properties are unchecked.", "properties": {"barrier for holes": {"bar": "missed, with an error in a change of 0.63 eV, where 0.5 was allowed and predicting no change gives 1.03", "least_change_taken_as_resolved": "0.65 eV"}}, "failed": {"barrier for electrons": "an error in a change of 1.63 eV, against a bar of 0.50 and 1.60 for predicting no change"}}, "known_limit": "Against 12 measured cases on GaN and SiC, ten of this method's conduction edges were within about 0.8 eV, as often high as low. MgO's was about 3 eV too low, and that of an oxide of Al and Ti 1.5 eV too high. So a change in the barrier for electrons between insulators was no better than predicting none.", "caveats": ["By our own rule, a cell is partly crystallised if its cations' strongest Bragg peak is over half a perfect crystal's. Glassy ones have 0.15 to 0.4 of it, and some lie between.", "The hybrid's gaps of these glasses can miss those of real films by about 2 eV either way. Silica's is 9.9 eV against a measured 8.9 (Afanas'ev and Stesmans, 2000), and MgO's barriers on GaN are 2.3 eV for holes and 0.1 for electrons, against a measured 1.2 and 2.8 (Supardan and colleagues, 2019)."], "quench_ps": 14.1, "partly_crystallised": false, "density_g_cm3": 6.397, "optical_permittivity_zz": 5.759, "gap_ev": {"r2scan": 2.648, "hse06": 3.475, "dielectric_dependent_pbe0": 3.629, "dielectric_dependent_pbe0_with_vibrations": 3.459}, "cations": {"Hf": {"anions_around": 6.0, "median_bond_angstrom": 2.124}, "Nb": {"anions_around": 5.524, "median_bond_angstrom": 2.006}}, "largest_force_left_ev_angstrom": 0.042, "structure_from_learned_potential": {"lattice_angstrom": [[11.264, 0.0, 0.0], [0.0, 11.264, 0.0], [0.0, 0.0, 11.264]], "sites_fractional": [["O", 0.5756, 0.0247, 0.04], ["Hf", 0.9937, 0.6028, 0.5087], ["Nb", 0.0373, 0.0392, 0.2051], ["O", 0.9263, 0.5065, 0.8661], ["Hf", 0.3066, 0.1306, 0.6757], ["N", 0.4328, 0.4184, 0.9028], ["N", 0.1792, 0.3271, 0.2138], ["Hf", 0.7254, 0.5018, 0.634], ["O", 0.4584, 0.9899, 0.3333], ["O", 0.116, 0.727, 0.4303], ["Nb", 0.0032, 0.8725, 0.4123], ["N", 0.6948, 0.2698, 0.2766], ["O", 0.4971, 0.3533, 0.3954], ["Nb", 0.6368, 0.4191, 0.323], ["O", 0.5401, 0.793, 0.8573], ["O", 0.8161, 0.6403, 0.5501], ["O", 0.9617, 0.1983, 0.2407], ["O", 0.9149, 0.4476, 0.606], ["O", 0.6611, 0.3807, 0.0673], ["Nb", 0.2855, 0.3385, 0.8843], ["N", 0.3127, 0.1687, 0.3555], ["O", 0.2111, 0.031, 0.5649], ["Nb", 0.3001, 0.2024, 0.1843], ["O", 0.1277, 0.3657, 0.9812], ["O", 0.5257, 0.8355, 0.1513], ["N", 0.9401, 0.4431, 0.1003], ["O", 0.7886, 0.0634, 0.6595], ["Nb", 0.0268, 0.1245, 0.8616], ["O", 0.4273, 0.6415, 0.0321], ["N", 0.1407, 0.9604, 0.3322], ["O", 0.072, 0.6717, 0.6731], ["Nb", 0.8975, 0.9349, 0.7172], ["Nb", 0.5412, 0.329, 0.7579], ["Nb", 0.4879, 0.7227, 0.677], ["N", 0.3434, 0.6898, 0.7882], ["O", 0.1193, 0.7181, 0.9164], ["O", 0.7178, 0.8776, 0.566], ["O", 0.319, 0.2369, 0.0086], ["Nb", 0.3466, 0.574, 0.1854], ["O", 0.7364, 0.552, 0.257], ["Nb", 0.9556, 0.2854, 0.5915], ["O", 0.282, 0.5086, 0.3308], ["O", 0.1773, 0.192, 0.8016], ["N", 0.9755, 0.8993, 0.5679], ["N", 0.609, 0.2052, 0.6733], ["O", 0.7699, 0.8258, 0.0279], ["Nb", 0.7919, 0.1283, 0.3369], ["Hf", 0.15, 0.3972, 0.3939], ["N", 0.3652, 0.7128, 0.2634], ["O", 0.4949, 0.4869, 0.1927], ["Nb", 0.0355, 0.306, 0.1218], ["Hf", 0.9724, 0.8187, 0.9574], ["N", 0.5589, 0.7152, 0.4617], ["O", 0.1071, 0.2776, 0.5256], ["Nb", 0.7198, 0.7595, 0.4544], ["Nb", 0.7454, 0.1704, 0.8067], ["O", 0.5956, 0.2157, 0.903], ["Hf", 0.609, 0.0252, 0.6141], ["O", 0.1896, 0.4889, 0.8203], ["O", 0.3432, 0.8413, 0.4433], ["Nb", 0.2836, 0.0045, 0.4188], ["Nb", 0.498, 0.8259, 0.3223], ["O", 0.4816, 0.2008, 0.1871], ["N", 0.8622, 0.7956, 0.8066], ["N", 0.0038, 0.4928, 0.3563], ["Nb", 0.6805, 0.9119, 0.1426], ["Hf", 0.4888, 0.9603, 0.9007], ["O", 0.8067, 0.2493, 0.9703], ["N", 0.0402, 0.9619, 0.8219], ["Hf", 0.2797, 0.6681, 0.4288], ["O", 0.4881, 0.8775, 0.6438], ["O", 0.3624, 0.2961, 0.7246], ["Nb", 0.2957, 0.7204, 0.9443], ["Hf", 0.9042, 0.5821, 0.2284], ["O", 0.6469, 0.6602, 0.7099], ["Hf", 0.5453, 0.5036, 0.0152], ["Hf", 0.0603, 0.5398, 0.9746], ["Hf", 0.5015, 0.1784, 0.3743], ["N", 0.913, 0.9933, 0.3278], ["N", 0.6803, 0.8496, 0.308], ["N", 0.7466, 0.0675, 0.1756], ["O", 0.4414, 0.1003, 0.5448], ["Hf", 0.7057, 0.7325, 0.8745], ["O", 0.0, 0.9231, 0.0973], ["N", 0.9344, 0.2175, 0.7449], ["Nb", 0.7963, 0.4234, 0.936], ["N", 0.7297, 0.376, 0.7839], ["N", 0.6987, 0.5722, 0.9484], ["O", 0.3349, 0.8725, 0.9732], ["O", 0.2172, 0.5875, 0.0731], ["Hf", 0.6446, 0.1983, 0.0859], ["O", 0.9027, 0.7265, 0.3622], ["O", 0.361, 0.6432, 0.5841], ["O", 0.5499, 0.4619, 0.6575], ["O", 0.0307, 0.1524, 0.0311], ["O", 0.8472, 0.048, 0.8749], ["O", 0.9632, 0.6721, 0.0751], ["O", 0.3772, 0.0434, 0.7988], ["Nb", 0.2103, 0.5921, 0.6877], ["O", 0.627, 0.0087, 0.7956], ["O", 0.6588, 0.0873, 0.435], ["O", 0.2074, 0.0739, 0.1514], ["O", 0.7053, 0.4382, 0.4708], ["O", 0.8659, 0.2189, 0.4717], ["N", 0.175, 0.5192, 0.5365]]}, "structure_after_r2scan": {"lattice_angstrom": [[11.094, 0.086, 0.098], [0.086, 11.587, 0.125], [0.098, 0.125, 11.166]], "sites_fractional": [["O", 0.5759, 0.0311, 0.0385], ["Hf", 0.9932, 0.6061, 0.5116], ["Nb", 0.0408, 0.0401, 0.2003], ["O", 0.9339, 0.5028, 0.8641], ["Hf", 0.2999, 0.1271, 0.6823], ["N", 0.4362, 0.4179, 0.8963], ["N", 0.1785, 0.3241, 0.22], ["Hf", 0.7189, 0.5049, 0.6292], ["O", 0.4592, 0.9889, 0.3416], ["O", 0.1165, 0.7226, 0.4224], ["Nb", 0.0003, 0.8641, 0.402], ["N", 0.7032, 0.2704, 0.2738], ["O", 0.4952, 0.3457, 0.3945], ["Nb", 0.6365, 0.413, 0.3203], ["O", 0.5396, 0.7982, 0.858], ["O", 0.8111, 0.641, 0.5476], ["O", 0.9621, 0.1932, 0.2393], ["O", 0.9094, 0.4498, 0.6068], ["O", 0.661, 0.3762, 0.0594], ["Nb", 0.2898, 0.3394, 0.8825], ["N", 0.3115, 0.1597, 0.3588], ["O", 0.2101, 0.028, 0.5701], ["Nb", 0.3019, 0.2019, 0.1882], ["O", 0.1299, 0.3681, 0.9839], ["O", 0.5226, 0.8505, 0.1487], ["N", 0.9425, 0.4439, 0.1061], ["O", 0.7948, 0.053, 0.6604], ["Nb", 0.0202, 0.1228, 0.8644], ["O", 0.4306, 0.6388, 0.0266], ["N", 0.142, 0.9565, 0.3294], ["O", 0.067, 0.6703, 0.6733], ["Nb", 0.9055, 0.9303, 0.7134], ["Nb", 0.5461, 0.3271, 0.752], ["Nb", 0.4833, 0.7343, 0.6746], ["N", 0.3378, 0.6981, 0.7846], ["O", 0.1164, 0.7175, 0.9165], ["O", 0.7117, 0.8773, 0.5699], ["O", 0.3228, 0.2402, 0.0098], ["Nb", 0.3519, 0.5773, 0.1842], ["O", 0.7303, 0.5469, 0.253], ["Nb", 0.9522, 0.2917, 0.5889], ["O", 0.2809, 0.5133, 0.3279], ["O", 0.1691, 0.1936, 0.8029], ["N", 0.9702, 0.8758, 0.5612], ["N", 0.6247, 0.2058, 0.6705], ["O", 0.7693, 0.8251, 0.0268], ["Nb", 0.7976, 0.1304, 0.3357], ["Hf", 0.1518, 0.4047, 0.3968], ["N", 0.3757, 0.7105, 0.2629], ["O", 0.4969, 0.4837, 0.1907], ["Nb", 0.037, 0.3074, 0.1227], ["Hf", 0.9674, 0.8162, 0.9641], ["N", 0.5554, 0.7237, 0.4676], ["O", 0.1098, 0.2846, 0.5306], ["Nb", 0.7183, 0.7654, 0.4574], ["Nb", 0.7494, 0.1673, 0.8035], ["O", 0.6019, 0.2165, 0.9009], ["Hf", 0.61, 0.0264, 0.6178], ["O", 0.1959, 0.4917, 0.8237], ["O", 0.339, 0.8374, 0.4393], ["Nb", 0.279, 0.9998, 0.4206], ["Nb", 0.4949, 0.8291, 0.3223], ["O", 0.4843, 0.2015, 0.1908], ["N", 0.8633, 0.7979, 0.8079], ["N", 0.0031, 0.4961, 0.362], ["Nb", 0.6815, 0.9174, 0.1413], ["Hf", 0.4856, 0.9587, 0.9078], ["O", 0.818, 0.2537, 0.9667], ["N", 0.0414, 0.966, 0.8182], ["Hf", 0.2828, 0.6663, 0.4276], ["O", 0.4803, 0.8863, 0.6433], ["O", 0.3678, 0.2849, 0.7289], ["Nb", 0.2936, 0.7222, 0.9451], ["Hf", 0.8993, 0.5797, 0.23], ["O", 0.6383, 0.6578, 0.712], ["Hf", 0.5482, 0.5008, 0.0098], ["Hf", 0.0621, 0.5397, 0.977], ["Hf", 0.5015, 0.1756, 0.3823], ["N", 0.9144, 0.9926, 0.3248], ["N", 0.6813, 0.8497, 0.3057], ["N", 0.7435, 0.0682, 0.1779], ["O", 0.4444, 0.1075, 0.5549], ["Hf", 0.7042, 0.7299, 0.8731], ["O", 0.0065, 0.9249, 0.0937], ["N", 0.929, 0.2182, 0.7424], ["Nb", 0.7996, 0.4217, 0.9294], ["N", 0.7243, 0.3855, 0.782], ["N", 0.7039, 0.5727, 0.9494], ["O", 0.328, 0.8685, 0.9778], ["O", 0.2173, 0.5906, 0.0749], ["Hf", 0.645, 0.1978, 0.0851], ["O", 0.8997, 0.7237, 0.3556], ["O", 0.3617, 0.6451, 0.585], ["O", 0.5451, 0.4549, 0.6478], ["O", 0.0347, 0.1533, 0.0323], ["O", 0.8421, 0.0486, 0.8834], ["O", 0.9585, 0.6699, 0.0761], ["O", 0.3698, 0.0413, 0.8081], ["Nb", 0.21, 0.5954, 0.6893], ["O", 0.6212, 0.0099, 0.7975], ["O", 0.6616, 0.0872, 0.4363], ["O", 0.2135, 0.0767, 0.1509], ["O", 0.7044, 0.4377, 0.4673], ["O", 0.8673, 0.2182, 0.4726], ["N", 0.1782, 0.5201, 0.5402]]}, "run_times": ["r²SCAN and HSE06 on the channel's crystal in our DFT code (4 atoms): 11 s on 16 vCPUs (Intel Xeon).", "melt and quench of the insulator on the channel with PET-MAD, 10 runs (281 atoms): 841 to 1,928 s each on 16 vCPUs (AMD EPYC, Intel Xeon).", "r²SCAN relaxation of the stack in our DFT code, 10 runs (371 atoms): 485 to 1,238 s each on 16 vCPUs (AMD EPYC, Intel Xeon).", "melt, quench and vibrations of the glass with PET-MAD, on its energy's gradient, 6 runs (105 atoms): 4,438 to 4,588 s each on 4 vCPUs (AMD EPYC).", "r²SCAN relaxation of the glass in our DFT code, 6 runs (105 atoms): 163 to 888 s each on 16 vCPUs (AMD EPYC, Intel Xeon).", "levels of the glass in our DFT code, once with HSE06 and twice with dielectric-dependent PBE0, 6 runs (105 atoms): 333 to 577 s each on 16 vCPUs (AMD EPYC, Intel Xeon)."]}